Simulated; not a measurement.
{"formula": "Ba5Nb4O15", "space_group": "P-3m1", "property": "the gap in a hybrid that is tuned to an exact condition in this crystal", "method": {"name": "an optimally tuned hybrid, starting from the crystal as relaxed in r²SCAN", "program": "Our DFT code; Quantum ESPRESSO 7.5 and the patched development version 8.0dev_s227 for the tuning; Wannier90 4.0.3", "run_in": "an optimally tuned hybrid with spin–orbit coupling", "in_general": "It is a PBE-based variant of Wing et al.'s hybrid (arXiv:2012.03278). Exact exchange has a share 1/ε∞ at long range. At short range it is tuned until removing an electron from a valence Wannier function costs its level's depth. Elements beyond Ni bring spin–orbit coupling. On 16 simple solids' measured cells, ours missed measured gaps by 0.13 eV on average, 0.4 at worst, allowing for omitted zero-point motion. Quantum ESPRESSO gives the energies, Wannier90 the function, pydefect the images' term and our DFT code the bands. Our own scripts find the share and the function's level and spread, and take spin–orbit coupling and off-mesh edges from a simpler hybrid.", "caveats": ["With r²SCAN's permittivity in place of a hybrid's, this version's gaps lay 0.1 eV under the published method's on average in 16 solids, and 0.3 eV under at most."]}, "notes": ["The crystal as relaxed in r²SCAN was calculated, with no atom moved, in a hybrid based on PBE whose share of exact exchange changes smoothly with the distance between electrons, from one value to another, and is half-way at 1.3 Å. That distance, set by a range parameter of 0.2 per bohr, is held fixed. Quantum ESPRESSO and Wannier90 tuned the share, and our DFT code gave the bands.", "The share at short range was tuned on a Wannier function of the topmost isolated valence bands (45 per formula unit), the one whose mean level was highest in a first trial. Its centre is at O, and its spread is 1.45 Å²."], "structure": {"cell": {"a": 5.811, "c": 11.821}, "sites": [["Ba", "1a", 0, 0, 0], ["Ba", "2d", "1/3", "2/3", 0.2083], ["Ba", "2d", "1/3", "2/3", 0.5708], ["Nb", "2c", 0, 0, 0.317], ["Nb", "2d", "1/3", "2/3", 0.8948], ["O", "3e", 0.5, 0, 0], ["O", "6i", 0.1634, 0.8366, 0.3871], ["O", "6i", 0.1696, 0.8304, 0.8082]], "relaxed_in": "r²SCAN", "starting_structure": "a measured one from the Crystallography Open Database"}, "values": {"band_gap_by_the_optimally_tuned_hybrid_in_eV": 4.65, "excess_of_the_least_direct_gap_over_the_band_gap_by_the_optimally_tuned_hybrid_in_eV": 0.03, "tuned_share_of_exact_exchange_at_short_range_in_%": 23.1, "spread_of_the_Wannier_function_that_it's_tuned_on_in_Å²": 1.45}, "notes_on_the_results": {"notes": ["At long range the share is 21.6%, the inverse of the electronic permittivity, which by perturbation theory in r²SCAN is 4.64, the mean of the principal values 4.27, 4.82 and 4.82.", "In exact theory, taking an electron out of the highest filled level costs just that level's depth. A solid's bands are too spread out to show whether a hybrid obeys this, so it is asked of the function. In a cell of 72 atoms, with 0.43 eV added for the hole's periodic images, taking the electron out cost 0.08 eV more than the depth at a share of 21%, and 0.23 eV less than the depth at a share of 29%. A straight line through those gives the tuned share, 23.1%. An error of a tenth in the images' term would move that by 1.1 points.", "Band gap in the tuned hybrid, with spin–orbit coupling: 4.65 eV, indirect, from A to Γ. At their nearest, the two edges' k-points lie 0.27 Å⁻¹ apart. The least direct gap is 4.68 eV, at Γ. Without the coupling the band gap is 4.66 eV. The change that the coupling makes was found on a coarser k-mesh."]}, "run_times": {"this_calculation": ["Our DFT code, r²SCAN DFPT permittivity and Born charges with their ground state (24 atoms, 36 k-points, 48-point k-mesh for the field's response in a reduced basis): 1.7 min on 16 vCPUs (AMD EPYC).", "pydefect, image-charge correction: 1 s on 4 vCPUs (AMD EPYC).", "Our DFT code, PBE-based global hybrid single point with band energies, 2 runs (24 atoms): 61 s (18 k-points, bands at 2 k-points) and 67 s (36 k-points, bands at 3 k-points) on 16 vCPUs (AMD EPYC).", "Our DFT code, range-separated hybrid single point, 2 runs (24 atoms): 33 s (36 k-points) and 54 s (18 k-points) on 16 vCPUs (AMD EPYC).", "Our DFT code, r²SCAN+SOC single point with band energies (24 atoms, 36 k-points, with a search for the band edges over many further k-points): 15 min on 16 vCPUs (Intel Xeon).", "Our DFT code, PBE-based global hybrid+SOC single point (24 atoms, 18 k-points): 3.6 min on 16 vCPUs (AMD EPYC)."]}}